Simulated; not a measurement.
{"formula": "PaIO6", "space_group": "R-3", "property": "relaxed structure and formation energy", "method": {"name": "r²SCAN", "program": "dft", "known_error": "On compounds of Pa to Cm in our tests, with or without rVV10, it missed over 50 measured formation enthalpies by 0.07 to 0.08 eV per atom and 147 volumes by 2.2% on average. Its competing phases and elements may have used any of our builds. Put on one zero, their energies agreed within 0.13 meV per atom in nine of ten, but about one magnetic run in fifty ended in another state."}, "notes": ["The values with spin–orbit coupling rest on a further run, with no atom moved. All the others leave it out. With Pa to Cm we haven't tested the coupling's effect on the formation energy against measurement, and it can differ much between functionals and between programs.", "The hull is built from a list of measured and predicted phases of these elements, in the same method. Most of those were relaxed by a learned potential and then loosely by DFT, which in a few left the potential's cell as it was.", "In our tests the cohesive energies of Th to Cm missed by up to 1 eV per atom.", "Our list of phases has no other structure of this formula, so none was compared.", "Few compounds of Pa have been made, so a missing competing phase is likelier than usual.", "Protactinium has no stable isotope, so this crystal is radioactive.", "Where empty 5f levels set the gap, that in r²SCAN can be far narrower than a hybrid functional's, and we haven't tested it against measurement."], "values": {"formation_energy_eV_per_atom": -1.781, "energy_above_hull_meV_per_atom": 2, "cohesive_energy_eV_per_atom": 4.87, "band_gap_eV": 2.86, "gap_is_direct": false, "least_direct_gap_eV": 3.06, "density_g_per_cm3": 6.2, "volume_Å3_per_atom": 15.2, "magnetic_order": "none", "formation_energy_with_spin_orbit_eV_per_atom": -1.785, "band_gap_with_spin_orbit_eV": 2.82, "least_direct_gap_with_spin_orbit_eV": 2.97, "dimensions_of_bonding": 3, "is_polar": false, "nearest_neighbours_Å": {"I–O": 1.87, "Pa–O": 2.16}, "neighbours": {"Pa": "6 O at 2.16 Å [PaO₆ octahedron]", "I": "6 O at 1.87 Å [IO₆ octahedron]", "O": "1 I at 1.87 Å and 1 Pa at 2.16 Å"}, "lowest_mixture_of_other_formulas": [{"formula": "I2O5", "space_group": "P2_1/c", "share_of_atoms": 0.438, "formation_energy_eV_per_atom": -0.221, "structure_is_from": "the Materials Project"}, {"formula": "Pa2O5", "space_group": "R-3m", "share_of_atoms": 0.438, "formation_energy_eV_per_atom": -3.848, "structure_is_from": "our own calculations"}, {"formula": "O2", "space_group": "C2/m", "share_of_atoms": 0.125, "formation_energy_eV_per_atom": -0.028, "structure_is_from": "the Materials Project"}], "energy_above_that_mixture_meV_per_atom": 2}, "structure": {"cell": {"a": 5.497, "c": 13.94}, "sites": [["Pa", "3a", 0, 0, 0], ["I", "3b", 0, 0, 0.5], ["O", "18f", 0.0255, 0.436, 0.244]], "relaxed_in": "r²SCAN", "before_relaxation": {"source": "a calculated one from the Alexandria database", "space_group": "R-3", "cell": {"a": 5.672, "c": 14.014}, "sites": [["Pa", "3a", 0, 0, 0], ["I", "3b", 0, 0, 0.5], ["O", "18f", 0.0221, 0.4726, 0.2445]]}}, "notes_on_the_results": {"notes": ["DFT reaches this structure both by itself and after a learned potential has taken the relaxation's first steps. No distortion of lower symmetry was looked for, except any that an order of spins or orbitals brings, so the crystal may be unstable against one.", "Through its 6 O, Pa shares corners with 6 I. Through its 6 O, I shares corners with 6 Pa.", "The formation energy is relative to tetragonal Pa, solid I₂ and O₂ molecules.", "No moments survive from a start with parallel spins.", "The band gap is indirect, from the zone-boundary point k = (0.5, 0, 0.5) to the zone-boundary point k = (0, 0, 1.5). The least direct gap lies at the zone-boundary point k = (0.5, 0, 0.5). Here k is in the reciprocal axes of the conventional cell."]}, "run_times": {"relaxation_and_ground_state": ["The learned potential PET-MAD, first guess at the structure, which DFT may not use (8 atoms): 17 s on 4 vCPUs (AMD EPYC).", "r²SCAN single point, 4 runs (8 atoms): from 10 s (98 k-points, spin-polarised) to 19 s (7×7×7 k-mesh) on 4 vCPUs (Intel Xeon), summing to 49 s.", "r²SCAN relaxation, 2 runs (8 atoms): 16 s (4×4×4 k-mesh, 6 steps) and 20 s (98 k-points, 7 steps) on 4 vCPUs (Intel Xeon).", "r²SCAN single point with band energies, 2 runs (8 atoms, 98 k-points): 18 s (bands at 90 k-points) and 18 s (bands at 74 k-points) on 4 vCPUs (Intel Xeon).", "r²SCAN+SOC single point with band energies (8 atoms, 4×4×4 k-mesh, bands at 9 k-points): 20 s on 4 vCPUs (Intel Xeon).", "Together these used 11 vCPU-minutes."]}}